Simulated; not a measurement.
{"formula": "Ca2YAgS4", "space_group": "P2/m", "property": "spin–orbit splittings at the band edges", "method": {"name": "r²SCAN with spin–orbit coupling", "program": "dft", "known_error": "In our tests on 11 semiconductors with no atom heavier than tellurium, r²SCAN's split-off energies were typically 5% under the measured ones (in Carrier and Wei, arXiv:cond-mat/0403409), while its gaps are usually too narrow, and its spin splittings have had only one test against measurement (Sakano et al., arXiv:1205.3005)."}, "notes": ["The bands, and so the gap, were made self-consistent with spin–orbit coupling, with no atom moved.", "The crystal has an inversion, which with time reversal keeps every level twofold, so no band's spins are split.", "Coordinates of k are in the reciprocal axes of the conventional cell.", "The remaining notes are on the crystal's structure and ground state.", "r²SCAN puts Cu's and Ag's filled d levels too high, so such a compound's gap is typically 0.6 to 1.1 eV too narrow, and can close."], "values": {"r²SCAN_gap_without_the_coupling_eV": 1.29, "r²SCAN_gap_with_the_coupling_eV": 1.28, "valence_top_at": "zone-boundary point k = (0, 0, 0.5)", "conduction_bottom_at": "Γ", "valence_spin_splitting_meV": 0, "valence_spin_splitting_coefficient_α_eV_Å": 0, "conduction_spin_splitting_meV": 0, "conduction_spin_splitting_coefficient_α_eV_Å": 0}, "structure": {"cell": {"a": 6.87, "b": 4.003, "c": 6.863, "beta": 109.38}, "sites": [["Ag", "1a", 0, 0, 0], ["Ca", "1e", 0.5, 0.5, 0], ["Ca", "1g", 0.5, 0, 0.5], ["Y", "1f", 0, 0.5, 0.5], ["S", "2m", 0.2446, 0, 0.7402], ["S", "2n", 0.2463, 0.5, 0.2568]], "relaxed_in": "r²SCAN", "starting_structure": "a calculated one from the Alexandria database"}, "ground_state": {"method": "r²SCAN", "program": "dft", "energy_above_hull_meV_per_atom": 47, "magnetic_order": "none"}, "notes_on_the_results": {"notes": ["Without the coupling, neither edge is a threefold level that lies clear of the other bands, so no split-off energy is given."]}, "run_times": {"this_property": ["r²SCAN+SOC single point with band energies (8 atoms, 54 k-points, with a search for the band edges over many further k-points): 10 s on 16 vCPUs (AMD EPYC)."]}}